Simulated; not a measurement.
{"series": "S at the O vacancy of amorphous SiO₂ in a stack of amorphous SiO₂ on amorphous InGaZnO₄ (model 2), by its depth at interface 1, amorphous InGaZnO₄ under amorphous SiO₂", "what_changes": "its depth, and with it the local bonds and strain, which differ from site to site", "about": "These values are gathered from the members' own records, and the series may have further members that aren't given here. A pair of members is compared in the methods that have both. The methods disagree on it if two put it in opposite orders, each by more than any stated margin, and it's otherwise too close to tell if one is within that margin. Signs are counted likewise. A percentage is null where the mean size is within the margin. Agreement between methods doesn't show that they're right.", "quantities": [{"quantity": "the binding energy against the free atoms or radicals, in eV, with the Fermi level at mid-gap in amorphous InGaZnO₄", "methods_and_checks": ["Plane-wave PAW DFT, with waves that fade out about a cutoff of 510 eV and end at 561, the one k-point (¼, ¼, ¼) and 0.01 eV of Gaussian smearing. The meta-GGA r²SCAN and the screened hybrid HSE06 each relaxed all the atoms, at a fixed lattice. The learned potential PET-MAD proposed the forms. Each defect is in its lowest held charge, and a group such as OH is whole unless a note says otherwise. A layer's band edges are calculated apart, in the same functional on a k-mesh, and lined up by the potential at its inner atoms. They are the bulk material's, and lack a thin layer's confinement, though a monolayer's are those of the lone sheet. A crystal's have r²SCAN's shift from spin–orbit coupling, which nothing else has, and a glass's lie in the tails of its bands. Against 10 measured activation energies of H₂'s reaction with dangling bonds and of the H's loss, with zero-point terms, HSE06 was 0.35 eV off on average (16% of their size). That missed our marks, but beat predicting no change between like cases. The others' mean misses were: HISS 0.36 eV (17%), r²SCAN 0.39 eV (18%). At the Si and Ge of a channel, its barriers counted from H₂ in the gas were on average 0.33 eV too low (21%), and its energies to free an H atom 0.48 eV too high (18%). Some of the measured barriers count from H₂ dissolved in the oxide, which could move that first error by 0.1 eV (6%) either way. Those are all in Si, SiGe, SiC or SiO₂, and no other material's, passivant's or step's energy was checked. r²SCAN's anharmonic X–H stretches were on average 2.6% from 12 measured ones, some of them on free surfaces. That failed our check, as it did no better between like cases than predicting no change. Against 10 measured levels of dangling bonds at Si and SiC under SiO₂, HSE06 was 0.58 eV off on average (28% of the gap). That failed our check, as it did no better between like cases than predicting no change. On Si its +1/0 levels were on average 0.31 eV too low (28%), and its 0/−1 levels 0.13 eV too high (12%). On SiC those of a C adatom over a second-layer C, which may not be the measured centre, were 2.01 eV too high (62%). Against 46 measured levels of main-group defects in bulk crystals, placed in the middle of such stacks' channels, HSE06 gave a value for 43, and was 0.13 eV off on average (7% of the gap). That missed our marks, but beat predicting no change between like cases. Against 24 measured levels of transition metals placed likewise, HSE06 was 0.18 eV off on average (13% of the gap). That passed our check. Against 9 measured levels in insulators, which are less surely assigned, HSE06 gave a value for 7, and was 0.54 eV off on average (8% of the insulator's calculated gap), mostly too low. That missed our marks, but beat predicting no change between like cases. Against 36 measured valence offsets at insulators, HSE06 was 0.73 eV off on average (36% of their size), mostly too low. That missed our marks, but beat predicting no change between like cases. HSE06's isotropic hyperfine couplings were a median of 22% from 9 measured ones. That missed our marks, but beat predicting no change between like cases. For amorphous SiO₂ on amorphous InGaZnO₄ (model 2), the HSE06 barrier for holes from amorphous InGaZnO₄ into amorphous SiO₂, as a mean over its interfaces, is 0.48 eV (30%) under one laboratory's measurement."], "members": [{"member": "at a depth of -0.5 Å (O186, which was bonded to one In, one Si and one Zn)", "note": "At mid-gap HSE06 has the charge +2 when bare, and +2 with the passivant. Bare: In HSE06's charge +2, +1 and 0 the atoms that have moved or rebonded reach nearly or right across the cell, so that form may need its own periodic images. In HSE06's charge +6 the passivant has left the vacancy's neighbours, and bonds only to O76, O122 and O79. That charge's energies and levels are those of the open vacancy with the passivant beside it. Bare: In HSE06 these atoms have left their sites in the clean stack, by up to 2.2 Å: in charge +2, Si157; in charge +1 and 0, Zn44 and Si157. The energies and levels of such a charge include that rearrangement. Bare: In HSE06's charge +2, +1 and 0 the stack has rebonded well beyond the defect, and an atom over 5 Å away has moved by over 1 Å. Its energy and levels include that rearrangement. With the passivant: In HSE06 these atoms have left their sites in the clean stack, by up to 3.1 Å: in charge +6 and +5, Zn44, O79 and O122; in charge +4, Zn44, O79, O90, O122 and O237; in charge +3, +2 and +1, Zn44. The energies and levels of such a charge include that rearrangement. With the passivant: In charge +2 the atoms ended in different forms in HSE06 and r²SCAN, so part of their difference is one of structure. With the passivant: In HSE06's charge +6, +5, +4, +3, +2 and +1 the stack has rebonded well beyond the defect, and an atom over 5 Å away has moved by over 1 Å. Its energy and levels include that rearrangement. With the passivant: In HSE06 the far atoms' potential fits the model of charge +6, +5, +4 and +3 poorly, so its correction is less sure.", "HSE06": 2.35, "HISS": 2.31, "r²SCAN": 3.17}, {"member": "at a depth of 0.4 Å (O241, which was bonded to two In and one Si)", "note": "At mid-gap HSE06 has the charge +2 when bare, and +6 with the passivant. In HSE06's charge +6 the passivant has left the vacancy's neighbours, and bonds only to O113, O106 and O78. The vacancy has itself moved or spread, so that charge's energies and levels include a rearrangement, which the bare defect's may lack. In HSE06's charge +3 and +2 the passivated vacancy has moved or spread, by the test that the bare one has. Such a charge's energies and levels include that rearrangement. Bare: In HSE06 these atoms have left their sites in the clean stack, by up to 2.8 Å: in charge +2, +1 and 0, In28. The energies and levels of such a charge include that rearrangement. Bare: In HSE06's charge +2 the stack has rebonded well beyond the defect, and an atom over 5 Å away has moved by over 1 Å. Its energy and levels include that rearrangement. With the passivant: In HSE06 these atoms have left their sites in the clean stack, by up to 2.8 Å: in charge +6, In28, O78, O86 and O109; in charge +3 and +2, In28, O78 and Si144; in charge +1 and 0, In28. The energies and levels of such a charge include that rearrangement. With the passivant: In charge +2 the atoms ended in different forms in HSE06 and r²SCAN, so part of their difference is one of structure. With the passivant: In HSE06's charge +6, +3, +1 and 0 the stack has rebonded well beyond the defect, and an atom over 5 Å away has moved by over 1 Å. Its energy and levels include that rearrangement. With the passivant: In HSE06 the far atoms' potential fits the model of charge +6 poorly, so its correction is less sure. ", "HSE06": 4.3, "HISS": 4.38, "r²SCAN": 4.45}, {"member": "at a depth of 1.7 Å (O204, which was bonded to two Si)", "note": "At mid-gap HSE06 has the charge +2 when bare, and +2 with the passivant. Bare: In HSE06's charge +2 and +1 the atoms that have moved or rebonded reach nearly or right across the cell, so that form may need its own periodic images. Bare: In r²SCAN charge +1 lies 0.48 eV lower, by its relaxation alone, once the defect has moved to a site nearby, which isn't counted here. Bare: In HSE06 charge +2 lies 0.31 eV lower, by its relaxation alone, once the defect has moved to a site nearby, which isn't counted here. Bare: In HSE06 these atoms have left their sites in the clean stack, by up to 1.8 Å: in charge +2 and +1, O234. The energies and levels of such a charge include that rearrangement. Bare: In charge +2 the atoms ended in different forms in HSE06 and r²SCAN, so part of their difference is one of structure. Bare: In HSE06's charge +1 the stack has rebonded well beyond the defect, and an atom over 5 Å away has moved by over 1 Å. Its energy and levels include that rearrangement. With the passivant: In charge +1 the atoms ended in different forms in HSE06 and r²SCAN, so part of their difference is one of structure. ", "HSE06": 3.85, "HISS": 3.63, "r²SCAN": 4.23}, {"member": "at a depth of 5.7 Å (O130, which was bonded to two Si)", "note": "At mid-gap HSE06 has the charge +2 when bare, and 0 with the passivant. ", "HSE06": 2.86, "HISS": 2.82, "r²SCAN": 3.72}], "agreement": {"margin": 0.05, "all methods": {"on_each_member's_sign": {"agree": 4, "disagree": 0}, "on_each_pair's_order": {"agree": 6, "disagree": 0}}, "HISS against HSE06": {"on_each_member's_sign": {"agree": 4, "disagree": 0}, "on_each_pair's_order": {"agree": 6, "disagree": 0}, "mean_difference": -0.055, "mean_absolute_difference_as_percent_of_the_mean_size": 2.8, "mean_absolute_difference_in_changes_between_members_as_percent_of_their_mean_size": 13.2}, "r²SCAN against HSE06": {"on_each_member's_sign": {"agree": 4, "disagree": 0}, "on_each_pair's_order": {"agree": 6, "disagree": 0}, "mean_difference": 0.553, "mean_absolute_difference_as_percent_of_the_mean_size": 16.5, "mean_absolute_difference_in_changes_between_members_as_percent_of_their_mean_size": 37.6}}}, {"quantity": "the energy that passivation takes up, in eV, with atoms exchanged with their elements and the Fermi level at mid-gap in amorphous InGaZnO₄", "methods_and_checks": ["Plane-wave PAW DFT, with waves that fade out about a cutoff of 510 eV and end at 561, the one k-point (¼, ¼, ¼) and 0.01 eV of Gaussian smearing. The meta-GGA r²SCAN and the screened hybrid HSE06 each relaxed all the atoms, at a fixed lattice. The learned potential PET-MAD proposed the forms. Each defect is in its lowest held charge, and a group such as OH is whole unless a note says otherwise. A layer's band edges are calculated apart, in the same functional on a k-mesh, and lined up by the potential at its inner atoms. They are the bulk material's, and lack a thin layer's confinement, though a monolayer's are those of the lone sheet. A crystal's have r²SCAN's shift from spin–orbit coupling, which nothing else has, and a glass's lie in the tails of its bands. Against 10 measured activation energies of H₂'s reaction with dangling bonds and of the H's loss, with zero-point terms, HSE06 was 0.35 eV off on average (16% of their size). That missed our marks, but beat predicting no change between like cases. The others' mean misses were: HISS 0.36 eV (17%), r²SCAN 0.39 eV (18%). At the Si and Ge of a channel, its barriers counted from H₂ in the gas were on average 0.33 eV too low (21%), and its energies to free an H atom 0.48 eV too high (18%). Some of the measured barriers count from H₂ dissolved in the oxide, which could move that first error by 0.1 eV (6%) either way. Those are all in Si, SiGe, SiC or SiO₂, and no other material's, passivant's or step's energy was checked. r²SCAN's anharmonic X–H stretches were on average 2.6% from 12 measured ones, some of them on free surfaces. That failed our check, as it did no better between like cases than predicting no change. Against 10 measured levels of dangling bonds at Si and SiC under SiO₂, HSE06 was 0.58 eV off on average (28% of the gap). That failed our check, as it did no better between like cases than predicting no change. On Si its +1/0 levels were on average 0.31 eV too low (28%), and its 0/−1 levels 0.13 eV too high (12%). On SiC those of a C adatom over a second-layer C, which may not be the measured centre, were 2.01 eV too high (62%). Against 46 measured levels of main-group defects in bulk crystals, placed in the middle of such stacks' channels, HSE06 gave a value for 43, and was 0.13 eV off on average (7% of the gap). That missed our marks, but beat predicting no change between like cases. Against 24 measured levels of transition metals placed likewise, HSE06 was 0.18 eV off on average (13% of the gap). That passed our check. Against 9 measured levels in insulators, which are less surely assigned, HSE06 gave a value for 7, and was 0.54 eV off on average (8% of the insulator's calculated gap), mostly too low. That missed our marks, but beat predicting no change between like cases. Against 36 measured valence offsets at insulators, HSE06 was 0.73 eV off on average (36% of their size), mostly too low. That missed our marks, but beat predicting no change between like cases. HSE06's isotropic hyperfine couplings were a median of 22% from 9 measured ones. That missed our marks, but beat predicting no change between like cases. For amorphous SiO₂ on amorphous InGaZnO₄ (model 2), the HSE06 barrier for holes from amorphous InGaZnO₄ into amorphous SiO₂, as a mean over its interfaces, is 0.48 eV (30%) under one laboratory's measurement."], "members": [{"member": "at a depth of -0.5 Å (O186, which was bonded to one In, one Si and one Zn)", "note": "At mid-gap HSE06 has the charge +2 when bare, and +2 with the passivant. Bare: In HSE06's charge +2, +1 and 0 the atoms that have moved or rebonded reach nearly or right across the cell, so that form may need its own periodic images. In HSE06's charge +6 the passivant has left the vacancy's neighbours, and bonds only to O76, O122 and O79. That charge's energies and levels are those of the open vacancy with the passivant beside it. Bare: In HSE06 these atoms have left their sites in the clean stack, by up to 2.2 Å: in charge +2, Si157; in charge +1 and 0, Zn44 and Si157. The energies and levels of such a charge include that rearrangement. Bare: In HSE06's charge +2, +1 and 0 the stack has rebonded well beyond the defect, and an atom over 5 Å away has moved by over 1 Å. Its energy and levels include that rearrangement. With the passivant: In HSE06 these atoms have left their sites in the clean stack, by up to 3.1 Å: in charge +6 and +5, Zn44, O79 and O122; in charge +4, Zn44, O79, O90, O122 and O237; in charge +3, +2 and +1, Zn44. The energies and levels of such a charge include that rearrangement. With the passivant: In charge +2 the atoms ended in different forms in HSE06 and r²SCAN, so part of their difference is one of structure. With the passivant: In HSE06's charge +6, +5, +4, +3, +2 and +1 the stack has rebonded well beyond the defect, and an atom over 5 Å away has moved by over 1 Å. Its energy and levels include that rearrangement. With the passivant: In HSE06 the far atoms' potential fits the model of charge +6, +5, +4 and +3 poorly, so its correction is less sure.", "HSE06": 0.5}, {"member": "at a depth of 0.4 Å (O241, which was bonded to two In and one Si)", "note": "At mid-gap HSE06 has the charge +2 when bare, and +6 with the passivant. In HSE06's charge +6 the passivant has left the vacancy's neighbours, and bonds only to O113, O106 and O78. The vacancy has itself moved or spread, so that charge's energies and levels include a rearrangement, which the bare defect's may lack. In HSE06's charge +3 and +2 the passivated vacancy has moved or spread, by the test that the bare one has. Such a charge's energies and levels include that rearrangement. Bare: In HSE06 these atoms have left their sites in the clean stack, by up to 2.8 Å: in charge +2, +1 and 0, In28. The energies and levels of such a charge include that rearrangement. Bare: In HSE06's charge +2 the stack has rebonded well beyond the defect, and an atom over 5 Å away has moved by over 1 Å. Its energy and levels include that rearrangement. With the passivant: In HSE06 these atoms have left their sites in the clean stack, by up to 2.8 Å: in charge +6, In28, O78, O86 and O109; in charge +3 and +2, In28, O78 and Si144; in charge +1 and 0, In28. The energies and levels of such a charge include that rearrangement. With the passivant: In charge +2 the atoms ended in different forms in HSE06 and r²SCAN, so part of their difference is one of structure. With the passivant: In HSE06's charge +6, +3, +1 and 0 the stack has rebonded well beyond the defect, and an atom over 5 Å away has moved by over 1 Å. Its energy and levels include that rearrangement. With the passivant: In HSE06 the far atoms' potential fits the model of charge +6 poorly, so its correction is less sure. ", "HSE06": -1.46, "HISS": -1.68, "r²SCAN": -1.51}, {"member": "at a depth of 1.7 Å (O204, which was bonded to two Si)", "note": "At mid-gap HSE06 has the charge +2 when bare, and +2 with the passivant. Bare: In HSE06's charge +2 and +1 the atoms that have moved or rebonded reach nearly or right across the cell, so that form may need its own periodic images. Bare: In r²SCAN charge +1 lies 0.48 eV lower, by its relaxation alone, once the defect has moved to a site nearby, which isn't counted here. Bare: In HSE06 charge +2 lies 0.31 eV lower, by its relaxation alone, once the defect has moved to a site nearby, which isn't counted here. Bare: In HSE06 these atoms have left their sites in the clean stack, by up to 1.8 Å: in charge +2 and +1, O234. The energies and levels of such a charge include that rearrangement. Bare: In charge +2 the atoms ended in different forms in HSE06 and r²SCAN, so part of their difference is one of structure. Bare: In HSE06's charge +1 the stack has rebonded well beyond the defect, and an atom over 5 Å away has moved by over 1 Å. Its energy and levels include that rearrangement. With the passivant: In charge +1 the atoms ended in different forms in HSE06 and r²SCAN, so part of their difference is one of structure. ", "HSE06": -1.0, "r²SCAN": -1.29}, {"member": "at a depth of 5.7 Å (O130, which was bonded to two Si)", "note": "At mid-gap HSE06 has the charge +2 when bare, and 0 with the passivant. ", "HSE06": -0.02, "HISS": -0.13, "r²SCAN": -0.78}]}, {"quantity": "the level +3/+2 with the passivant, in eV over the valence edge of amorphous InGaZnO₄"}, {"quantity": "the level +2/+1 with the passivant, in eV over the valence edge of amorphous InGaZnO₄"}, {"quantity": "the level +2/0 with the passivant, in eV over the valence edge of amorphous InGaZnO₄"}, {"quantity": "the level +1/0 with the passivant, in eV over the valence edge of amorphous InGaZnO₄"}]}